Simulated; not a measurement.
{"formula": "Ba2TmNbO6", "space_group": "Fm-3m", "property": "point defect", "of": {"defect": "Ba vacancy"}, "method": {"name": "r²SCAN supercell at one k-point, searched from several starting structures in PBEsol, corrected for its size, and set against HSE06's band edges", "program": "VASP 6.6.1, with our DFT code for the band edges and the permittivity, and pydefect 0.10.1 for the correction", "known_error": "This sort of defect wasn't checked systematically, but donors' levels deeper than 0.1 eV were 0.4 eV from measured ones on average, and anion vacancies' 0.6 eV, and localised holes were up to 0.8 eV too deep; formation energies were 0.5 eV off for Schottky and Frenkel pairs, nearly all in halides, and a like calculation of neutral oxygen vacancies was 0.8 eV off."}, "notes": ["Aligned by the mean electrostatic potential, HSE06's valence-band top lies 0.72 eV below r²SCAN's, and its conduction-band bottom 0.32 eV above r²SCAN's, whose gap is 3.46 eV with the supercell's settings. The 4f electrons of Tm are held in the core, so any band edge, level or trapping that they would bring is left out. Unless it is said below, a deep level stays put while those edges move, so its depth changes by that edge's shift.", "At a charge of 0 or above, the vacancy's holes can bond the anions around it in many ways. So further starting structures brought those anions together, or moved one towards the empty site. The most promising new structures, if any, were also relaxed in r²SCAN, and count where it finds them clearly lower. A still lower one isn't ruled out.", "The remaining notes are on the crystal's structure and ground state.", "Tm is calculated as trivalent, with its 4f electrons held in the core, so their moment and levels are left out. Its PAW file is pslibrary's, regenerated with an added f projector that was set by agreement with VASP.", "Tm's empty 4f level may really lie below the conduction band, and narrow the gap.", "The gap in r²SCAN is usually too narrow, unless a real 4f level lies inside it."], "caution": "Some of these results are doubtful; see the notes after them.", "values": {"host_band_gap_eV": 4.5, "stable_charges": [2, 0, -1, -2], "further_charges_may_be_stable": true, "transition_levels": [{"charges": "+2/0", "above_valence_band_eV": 0.39, "below_conduction_band_eV": 4.11}, {"charges": "0/-1", "above_valence_band_eV": 0.48, "below_conduction_band_eV": 4.02}, {"charges": "-1/-2", "above_valence_band_eV": 0.64, "below_conduction_band_eV": 3.85, "kind": "hole localised at the defect"}], "formation_energy_with_fermi_level_at_valence_band_top_eV": {"+2": 3.19, "0": 3.96, "-1": 4.44, "-2": 5.08}, "formation_energy_with_fermi_level_in_mid_gap_eV": 0.58, "growth_for_these_energies": {"favours_the_defect": "most", "chemical_potentials_from_elements_at_0_K_eV": {"Ba": -5.6}, "in_equilibrium_with": ["O₂ gas at 1000 K and 1 bar", "solid TmNbO₄ from the Materials Project"]}, "opposite_growth": {"chemical_potentials_from_elements_at_0_K_eV": {"Ba": -0.21}, "in_equilibrium_with": ["elemental Nb", "solid BaO from the Materials Project", "solid BaTm₂O₄ from the Materials Project"], "adds_to_formation_energy_eV": 5.39}, "unpaired_electrons": {"+2": 0, "0": 0, "-1": 1, "-2": 0}, "capture_of_a_carrier": {"charge_before": -1, "captures": "electron", "zero_phonon_line_eV": 3.86, "relaxation_energy_eV": 1.2, "mean_phonon_energy_meV": 47, "huang_rhys_factor": 25.2, "classical_barrier_to_nonradiative_capture_eV": 1.47, "emission_peak_if_radiative_eV": 2.66, "emission_width_at_300_K_eV": 0.66}}, "structure": {"cell": {"a": 8.396}, "sites": [["Ba", "8c", 0.25, 0.25, 0.25], ["Tm", "4a", 0, 0, 0], ["Nb", "4b", 0.5, 0.5, 0.5], ["O", "24e", 0.2622, 0, 0]], "relaxed_in": "r²SCAN", "starting_structure": "a calculated one from the Materials Project"}, "ground_state": {"method": "r²SCAN", "program": "our DFT code", "energy_above_hull_meV_per_atom": 0, "magnetic_order_without_4f_moments": "none"}, "notes_on_the_results": {"notes": ["Charges from +2 to −2 were calculated, in a supercell of 60 atoms whose images lie 10.3 Å apart. There, at one mean-value k-point, away from Γ, VASP relaxed 22 defect structures with PBEsol, and then, with r²SCAN, the best at each charge that the defect held. A relaxation stops, often at its first step in the second functional, once it is predicted to gain under 4 meV more in the first or 8 meV in the second, and that gain is counted. One that runs out of steps may have up to 50 meV left. The size correction (after Kumagai and Oba) uses a static permittivity of 45.", "The level (+2/0) is where those two charges cross, but the charge +1 may be stable between them, since its electron might trap itself in so polar a crystal, and no distortion that would trap it was calculated. The charge of 0 may not be stable at all, since the state at a charge of +1 may lie lower. At the level (−1/−2) the hole is localised on a single O (one with 3 Ba, 1 Nb and 1 Tm neighbours). Its energy is taken from the orbital that it empties, in the distorted cell with that orbital filled, since r²SCAN would spread it out, and moves with the valence-band top from r²SCAN to HSE06.", "At a charge of −2, its 12 nearest O (at first 2.97 Å away) move about 0.1 Å outwards. At a charge of 0, its 12 nearest O (at first 2.97 Å away) move by up to 0.2 Å outwards and 0.6 Å inwards, and two O have formed a bond of 1.51 Å. At a charge of +2, its 12 nearest O (at first 2.97 Å away) move by up to 0.3 Å outwards and 0.5 Å inwards, and 4 atoms have between them formed 2 O–O bonds of 1.51 Å. At a charge of −1 the defect has the localised hole. 70% of its orbital is on one O, with 8% on another O nearby. The first O's bond to Nb, of 1.97 Å, lengthens by 0.18 Å, its bond to Tm, of 2.17 Å, lengthens by 0.06 Å, and its 3 bonds to Ba, of 2.86 to 2.98 Å, change by between −0.04 and +0.28 Å. The O moves 0.24 Å relative to those neighbours.", "At a charge of −1 the defect can capture an electron from the conduction-band bottom, which frees 3.86 eV. The atoms then move, by 4.0 amu^½ Å in mass-weighted distance, and give 1.20 eV to phonons, so the emission peaks at 2.66 eV. Of that relaxation, 0.41 eV is the correction for the cell's size, mostly for the ions' polarisation beyond it. The motion and its forces are only those within the cell. By the forces that set off that motion, the phonons' mean energy is 47 meV, and so the Huang–Rhys factor is 25. That makes the band 0.56 eV wide at half its height in the cold, and 0.66 eV at 300 K. The two states' parabolas cross 1.5 eV up, which is the classical barrier to capture without light. Any error in HSE06's gap passes into these energies. Stiff modes rule the phonons' mean energy, so the Huang–Rhys factor is a lower bound. The electron is taken from its band's edge, though by this method it first traps itself in this crystal, by 0.18 eV, which would lower the zero-phonon line by as much. In our tests in GaN, this method's emission peaks were 0.15 to 0.9 eV too low.", "These further numbers aren't settled. With a calculated band mass of 1.1 free-electron masses, a hydrogen-like model would bind the electron at a charge of +1 by roughly 0.028 eV.", "With the Fermi level at the valence-band top, Tm on Ba's site and a distant vacancy of Tm together cost 2.8 eV less, so there this vacancy may turn into such a pair. By this method a hole also traps itself in the perfect crystal, by 0.44 eV, so no more than the rest of its depth binds it to the defect.", "O₂ is taken as no richer than at 1000 K and 1 bar, and all else is at 0 K. With the Fermi level less than 1.96 eV below the conduction-band bottom its energy is below zero, so it would form until it had pushed the Fermi level back.", "The level (+2/0) lies inside r²SCAN's own valence band, and would leave the gap if it moved with that edge to HSE06's. By this method, the last hole at a charge of +2 is bound hardly more deeply, if at all, than one that traps itself in the perfect crystal, which gains 0.44 eV with its self-interaction avoided. So it may belong or pass to the host, and that charge may not be stable. The charge −1 is stable by only 0.08 eV, which is within this method's error, so it may not be stable at all. In such a compound of Nb, HSE06's gap may be too wide as well as too narrow, and the levels' depths err with it. The edges' error also passes into the formation energies of charged states, and of those with a shallow or localised carrier.", "Another form of this crystal is 1 meV per atom lower, so this one may be unstable to a distortion that this supercell can't hold."]}, "run_times": {"this_property": ["Our DFT code, r²SCAN single point (10 atoms, 4×4×4 k-mesh): 6 s on 4 vCPUs (AMD EPYC).", "Our DFT code, HSE06 single point (10 atoms, 4×4×4 k-mesh): 11 s on 16 vCPUs (AMD EPYC).", "Our DFT code, r²SCAN single point with band energies (10 atoms, 5×5×5 k-mesh, bands at 4 k-points): 5 s on 4 vCPUs (AMD EPYC).", "Our DFT code, r²SCAN DFPT Γ-point phonons, permittivity and Born charges with their ground state (10 atoms, 4×4×4 k-mesh, 4×4×4 k-mesh for the field's response in a reduced basis, 8×8×8 k-mesh for the sum of the electric susceptibility): 3.4 min on 4 vCPUs (AMD EPYC).", "pydefect, finite-size charge corrections, 26 runs: 2 to 3 s each on 4 vCPUs, summing to 60 s.", "Its runs, timed or not, include those on the perfect crystal, and any on an element, but not those behind its hull of competing phases."]}}